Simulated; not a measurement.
{"formula": "Ti6Pd7Al16", "space_group": "Fm-3m", "property": "Bader charges", "method": {"name": "r²SCAN, with Bader's analysis of the density", "program": "our DFT code", "known_error": "In our tests on over 100 crystals, our DFT code's and VASP's mean charges of an element differed by 0.01 e in the median, and by about 0.3 e at most, in perchlorates, where our DFT code's match a calculation with all the electrons."}, "notes": ["Sites are numbered by element in the order of the structure's list, and are given only where an element's atoms differ by 0.05 e or more.", "A Bader charge is not an oxidation state: in a salt it's usually smaller, and in an alloy it also counts how the atoms share the space.", "Our own script averages the atoms' charges, and gives any maximum of the density on a bond between two like atoms of a non-metal or metalloid to those atoms.", "Electrons between the atoms, as in an electride, count as an atom's unless the density has a maximum there."], "structure": {"cell": {"a": 12.151}, "sites": [["Ti", "24e", 0.3252, 0, 0], ["Pd", "4a", 0, 0, 0], ["Pd", "24d", 0, 0.25, 0.25], ["Al", "32f", 0.1203, 0.1203, 0.1203], ["Al", "32f", 0.338, 0.338, 0.338]], "relaxed_in": "r²SCAN", "starting_structure": "a calculated one from the Materials Project"}, "values": {"mean_charges_e": {"Ti": 1.04, "Pd": -3.86, "Al": 1.3}, "charges_of_unlike_sites_e": {"Al1": 1.52, "Al2": 1.08}, "mean_basin_volumes_Å3": {"Ti": 13.1, "Pd": 31.5, "Al": 9.4}}, "ground_state": {"method": "r²SCAN", "program": "our DFT code", "energy_above_hull_meV_per_atom": 16, "magnetic_order": "none"}, "run_times": {"this_property": ["Our DFT code, r²SCAN single point with Bader charges (29 atoms, 6×6×6 k-mesh): 26 s on 16 vCPUs (AMD EPYC)."]}}